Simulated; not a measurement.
{"fragment": "Nb(CH3O)4", "formula": "NbC4H12O4", "face": "NbSi₂(10-12)", "about": "Part of a network of reactions for the thermal atomic layer deposition of NbSi2 on itself. The slab was cut from the crystal at rev-vdW-DF2's lattice (a = 4.810, c = 6.607 Å), and is 7.6 Å thick, with its lowest 52% of atoms held and Si outermost. In rev-vdW-DF2 it had the lowest surface energy, by only 1 to 3%, of 24 endings of 6 low-index faces that aren't polar, each in its smallest cell, at chemical potentials midway between those of the film's equilibria with its two neighbouring solids. In rev-vdW-DF2's tests of this slab with Cl, CO and an adatom, a finer k-mesh than the energies' moved an energy of adsorption by up to 0.006 eV (0.5%), a wider cell (where the site was the same) by 0.01 eV (1.0%), and more held layers by 0.03 eV (2.5%), where the percentages are of those energies' mean size.", "method": "Plane-wave PAW DFT. rev-vdW-DF2 made the structures and vibrations, from starts that learned potentials proposed, and r²SCAN+rVV10, optB88-vdW and RPBE are single points on those structures. optB88-vdW is close kin to rev-vdW-DF2, so their agreement shows little, and RPBE has no dispersion, so it binds large fragments too weakly. A star marks what is adsorbed. Each fragment is alone in its cell on a clean face, where a film that grows is crowded and rough. Energies are electronic, with no zero-point energy unless they say so. The slab is Nb27Si60, with its lowest 45 atoms held, in a cell of 1.53 nm² by 25 Å, with a dipole correction. Its k-mesh is 2×2 shifted for structures and 3×3 shifted for energies, which are extrapolated from a Gaussian smearing of 0.2 eV. Each energy had a search for lower electronic states. rev-vdW-DF2's also tested for a magnet, and the other methods have spin only where it found one. Free molecules and solids were relaxed in rev-vdW-DF2 too, in cells and meshes of their own, and each method has one cutoff for them and the slab. Atoms count as bonded within 1.22 times the sum of their covalent radii plus 0.1 Å, and hollows of different stacking aren't told apart. Wavenumbers are with the slab held still, so by the reduced mass the stretch of a bond to one of its atoms is too low, by up to about half where that atom is much the lighter.", "search": "The learned potential PET-MAD relaxed 112 starts, which were made by docking it at random sites. It then tried 96 changes to the lowest. Another learned potential relaxed 144 more starts. DFT relaxed 5 of the proposed structures.", "known_errors": ["Against 9 binding energies of H, O and small molecules on Ru, Rh and Ir, derived from measurements, the mean absolute error was 0.33 eV (29% of the mean size) in rev-vdW-DF2, 0.49 (43%) in r²SCAN+rVV10, 0.33 (29%) in optB88-vdW and 0.29 (25%) in RPBE. In rev-vdW-DF2, all of them were too strong. RPBE's error is mostly that of NH₃ and two alkanes, which it binds too weakly or not at all. In rev-vdW-DF2, 7 differences between them of over 0.2 eV (0.61 on average) were 25% off, and 100% had the right sign. So rev-vdW-DF2 missed our pass mark (0.2 eV and 25%, with differences under 50% off and 85% right in sign). Trends between faces are barely tested. No measured case had a halogen, a precursor or a large ligand, or was on Mo or a compound.", "In all 26 whole reactions that were checked against tabulated enthalpies (of metal halides, carbonyls and RuO₄), all four methods put the way from the gaseous precursor to the film too far uphill, by a mean 1.6 to 1.9 eV a molecule (47% to 57% of the mean size). Their spread doesn't show this error, and how it's shared among the steps is unknown.", "A random 75 early fragments were searched again, about three times as hard and from another seed. In rev-vdW-DF2 that found a state over 0.1 eV lower (3% of a mean formation energy) in 6 of them, by at most 0.8 eV. The larger ones among them had had about 50 to 65 starts on PET-MAD, where later ones have 112."], "first_starts_that_became_something_else_on_PET-MAD": {"Nb(CH3O)3* + CH3O*": 6}, "formation_energy_eV": {"reaction": "Nb(solid) + 4 CH4(g) + 4 H2O(g) → Nb(CH3O)4* + 6 H2(g)", "rev-vdW-DF2": -0.2, "r²SCAN+rVV10": -0.16, "optB88-vdW": -0.59, "RPBE": 2.48, "range": "3.07 eV, 358% of their mean size (0.43 eV without RPBE)", "signs": "differ, but only by RPBE's"}, "in_rev-vdW-DF2": {"bonded": "Nb to 2 Nb and 5 Si; O to 1 Si (×2); O to 1 Nb", "bonds_to_the_slab_Å": {"Nb1–Si(s)": [2.61, 2.74, 2.9, 2.93, 3.09], "Nb1–Nb(s)": [3.03, 3.47], "O6–Si(s)": [1.72], "O11–Nb(s)": [2.14], "O21–Si(s)": [1.72]}, "own_bonds_Å": {"Nb1–O6": 2.47, "C2–O6": 1.44, "Nb1–O11": 2.15, "C7–O11": 1.43, "Nb1–O16": 1.94, "C12–O16": 1.41, "Nb1–O21": 2.48, "C17–O21": 1.44}, "bader_charge_e": -1.11, "bader_charges_e": {"Nb1": 1.63, "C2": 0.46, "O6": -1.34, "C7": 0.48, "O11": -1.13, "C12": 0.53, "O16": -1.08, "C17": 0.46, "O21": -1.32}, "work_function_eV": {"clean": 4.98, "with_it": 4.12}, "d_band_centre_of_the_bonded_atoms_when_clean_eV": 0.64, "largest_move_of_a_slab_atom_Å": 0.35, "poses_and_their_eV_above_it_on_the_structures_mesh": [["Nb to 2 Nb and 5 Si; O to 1 Si (×2); O to 1 Nb", 0.0], ["Nb to 2 Nb and 4 Si; O to 1 Si (×2); O to 1 Nb", 0.26], ["Nb to 3 Nb and 3 Si; O to 1 Si; O to 1 Nb (×2)", 0.45], ["Nb to 3 Nb and 3 Si; O to 1 Nb (×3)", 0.69]], "structure_Å": "Nb1 0.00 0.00 1.18; C2 3.16 -0.22 2.49; H3 2.62 -0.41 3.43; H4 4.12 0.28 2.70; H5 3.36 -1.17 1.96; O6 2.33 0.64 1.69; C7 -2.99 0.07 2.37; H8 -3.83 -0.62 2.53; H9 -2.52 0.32 3.33; H10 -3.38 1.00 1.91; O11 -2.05 -0.57 1.51; C12 -0.36 -0.52 4.27; H13 -0.89 0.24 4.87; H14 -1.07 -1.34 4.03; H15 0.45 -0.93 4.89; O16 0.17 0.06 3.11; C17 0.87 -3.20 2.35; H18 1.82 -3.15 1.79; H19 0.55 -4.25 2.42; H20 1.01 -2.78 3.35; O21 -0.15 -2.43 1.69; Si(s) 0.02 0.19 -1.55; Nb(s) -2.32 -0.77 -0.61; Nb(s) 0.82 2.75 -0.78; Si(s) 1.80 -1.34 -0.66; Si(s) -0.54 -2.64 0.03; Si(s) 2.64 1.17 0.09; Si(s) -1.51 1.80 0.04"}, "doubts": ["Some of these results are doubtful; see the notes after them."], "notes_on_the_results": {"doubts": ["In DFT 1 of its 5 starts didn't stay whole, and the lowest of those became Nb(CH3O)3* + CH3O*, so this minimum may be a high and short-lived one, whose energy is no guide to how strongly the face binds it."]}, "run_times": ["a search for a fragment's poses with the learned potential PET-MAD (108 atoms): 936 s on 16 vCPUs (AMD EPYC).", "relaxations with a learned potential, and not DFT (108 atoms): 35 s on one shared H100.", "rev-vdW-DF2 relaxation of a slab, 6 runs (87 to 108 atoms): 33 to 457 s each on 16 vCPUs (AMD EPYC).", "rev-vdW-DF2 single point on a slab, with a search for lower electronic states, 3 runs (87 to 108 atoms): 16 to 354 s each on 16 vCPUs (AMD EPYC, Intel Xeon).", "r²SCAN+rVV10 single point on a slab, with a search for lower electronic states, 2 runs (87 to 108 atoms): 89 to 259 s each on 16 vCPUs (AMD EPYC, Intel Xeon).", "optB88-vdW single point on a slab, with a search for lower electronic states, 2 runs (87 to 108 atoms): 48 to 67 s each on 16 vCPUs (AMD EPYC).", "RPBE single point on a slab, with a search for lower electronic states, 2 runs (87 to 108 atoms): 24 to 134 s each on 16 vCPUs (AMD EPYC, Intel Xeon).", "rev-vdW-DF2 force constants of an adsorbate by finite differences in the DFT code, 4 runs (108 atoms): 433 to 2,010 s each on 16 vCPUs (AMD EPYC, Intel Xeon)."]}